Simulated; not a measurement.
{"formula": "Sr(SCN)2", "space_group": "C2/c", "property": "band gap", "method": {"name": "HSE06, without phonons or spin–orbit coupling, but for the values that name the coupling", "program": "dft"}, "notes": ["HSE06's band edges were sought on its k-mesh, at points where the ground state's bands lie at or near their edges, and where its own levels pointed to a narrower gap. So a place that symmetry doesn't fix is usually taken from those bands, and is only rough.", "Coordinates of k are in the reciprocal axes of the conventional cell."], "values": {"band_gap_eV": 5.01, "gap_type": "indirect", "valence_top_at": "near k = (0.67, 0, −0.44)", "conduction_bottom_at": "near k = (0, 0.5, 0)", "least_direct_gap_eV": 5.08, "least_direct_gap_at": "near k = (0.92, 0, −0.28)", "band_gap_with_spin_orbit_eV": 5.01}, "structure": {"cell": {"a": 10.011, "b": 6.614, "c": 8.126, "beta": 90.44}, "sites": [["Sr", "4e", 0, 0.095, 0.25], ["C", "8f", 0.1182, 0.3594, 0.8957], ["N", "8f", 0.0593, 0.2187, 0.9467], ["S", "8f", 0.2012, 0.4503, 0.3228]], "relaxed_in": "r²SCAN", "starting_structure": "a measured one from the Crystallography Open Database"}, "ground_state": {"method": "r²SCAN", "program": "dft", "energy_above_hull_meV_per_atom": 144, "band_gap_eV": 4.24, "magnetic_order": "none"}, "notes_on_the_results": {"notes": ["Spin–orbit coupling doesn't change the gap in r²SCAN on this structure, and so is taken not to change HSE06's."], "on_the_method": {"known_error": "In our tests on crystals other than halides to which it gave 4 to 6 eV, HSE06 missed 14 measured band gaps by 0.4 eV on average, nearly always too narrow, and 28 edges of absorption by as much, either way."}}, "run_times": {"this_property": ["HSE06 single point with band energies (14 atoms, 24 k-points, bands at 8 k-points): 1.9 min on 16 vCPUs (Intel Xeon).", "r²SCAN+SOC single point with band energies (14 atoms, 45 k-points, with a search for the band edges): 3.5 min on 16 vCPUs (AMD EPYC).", "Together these used 86 vCPU-minutes.", "Of these, the runs added for a study of the band edges with spin–orbit coupling used 56 vCPU-minutes."]}}